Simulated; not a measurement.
{"series": "Liners between two crystals of Si-terminated CoSi2(111)", "what_changes": "the liner, which is one sheet, a film of about 1 nm, or a few such films", "about": "These values are gathered from the members' own records, and the series may have further members that aren't given here. A pair of members is compared in the methods that have both. The methods disagree on it if two put it in opposite orders, each by more than any stated margin, and it's otherwise too close to tell if one is within that margin. Signs are counted likewise. A percentage is null where the mean size is within the margin. Agreement between methods doesn't show that they're right.", "quantities": [{"quantity": "the specific resistance at 300 K, in fΩ m²", "methods_and_checks": [{"for": ["4 atomic planes of Mo(110)", "4 atomic planes of Ru(0001)", "4 atomic planes of Ta(110)", "4 atomic planes of Ti(0001)", "4 atomic planes of W(110)", "7 atomic planes of N-terminated rock-salt TaN(111)", "7 atomic planes of Ta-terminated rock-salt TaN(111)", "one sheet of graphene", "one sheet of h-BN"], "about": "Landauer transmission at zero bias between perfect leads, by plane-wave DFT, with every method on one structure. The value is 1/G − (1/G₁ + 1/G₂)/2, where G₁ and G₂ are the ballistic conductances of the two leads alone. This method missed its lab check. On sharp joins of 27 pairs of elemental metals, the main method differed from the resistances measured in cold, mostly sputtered multilayers by a factor of 1.8 on average, with 16 too high, and several off by over threefold. A magnet counted by a quarter of the sum of its two spins' resistances. Without the 4 pairs that mix most in those samples the mean factor was 1.6. Where two pairs' measurements differ by over 75%, it ordered them rightly 83% of the time. Through a layer of h-BN it was many orders of magnitude under the one measurement, whose transferred sheet may not have been in clean contact. We found no usable measurement for a conducting liner, a residue or a compound's join."}, {"for": ["about 10 Å of melt-quenched TaN"], "about": "Landauer transmission at zero bias between perfect leads, by plane-wave DFT, with every method on one structure. The value is 1/G − (1/G₁ + 1/G₂)/2, where G₁ and G₂ are the ballistic conductances of the two leads alone. Each quenched film is another random sample. In our first ten, a film's three samples spanned a median 19% in resistance, and 5% (but up to 42%) in rigid work. So a difference of that size between members may be chance, however well the methods agree on it. This method missed its lab check. On sharp joins of 27 pairs of elemental metals, the main method differed from the resistances measured in cold, mostly sputtered multilayers by a factor of 1.8 on average, with 16 too high, and several off by over threefold. A magnet counted by a quarter of the sum of its two spins' resistances. Without the 4 pairs that mix most in those samples the mean factor was 1.6. Where two pairs' measurements differ by over 75%, it ordered them rightly 83% of the time. Through a layer of h-BN it was many orders of magnitude under the one measurement, whose transferred sheet may not have been in clean contact. We found no usable measurement for a conducting liner, a residue or a compound's join."}], "members": [{"member": "4 atomic planes of Mo(110)", "note": "8:15:8 cells of CoSi2:Mo:CoSi2, with their closest rows 5° apart and strains of up to 3.0%. Other forms, in r²SCAN: 2.92 (0.03 J/m² higher).", "r²SCAN": 2.65, "PBEsol": 2.6, "LAK": 2.73}, {"member": "4 atomic planes of Ru(0001)", "note": "7:13:7 cells of CoSi2:Ru:CoSi2, with their closest rows 5° apart and strains of up to 1.3%.", "r²SCAN": 2.75, "PBEsol": 2.67, "LAK": 2.87}, {"member": "4 atomic planes of Ta(110)", "note": "5:8:5 cells of CoSi2:Ta:CoSi2, with their closest rows 25° apart and strains of up to 1.0%.", "r²SCAN": 2.47, "PBEsol": 2.44, "LAK": 2.46}, {"member": "4 atomic planes of Ti(0001)", "note": "7:12:7 cells of CoSi2:Ti:CoSi2, with their closest rows 11° apart and strains of up to 1.5%. The Ti is partly rebuilt, with its atoms 0.5 Å from its crystal's sites on average, and up to 1.2 Å. r²SCAN's resistance is with spin, and with moments of up to 1.0 μB at or near the film. Without spin the same structure has 3.84 fΩ m² (18% less). PBEsol and LDA lost those moments, which may be an artefact of r²SCAN, so the value without spin is the one to compare across methods. In PBEsol and LDA: some or all of the moments that the run started with faded. The largest moment between the leads is 1.0 μB in r²SCAN, 0.0 μB in PBEsol and 0.0 μB in LDA. Other forms, in r²SCAN: 4.83 (0.04 J/m² higher).", "r²SCAN": 4.67, "PBEsol": 3.44, "LDA": 3.33}, {"member": "4 atomic planes of W(110)", "note": "8:15:8 cells of CoSi2:W:CoSi2, with their closest rows 5° apart and strains of up to 3.4%. Other forms, in r²SCAN: 3.6 (0.01 J/m² higher).", "r²SCAN": 3.26, "PBEsol": 3.07, "LAK": 3.41}, {"member": "7 atomic planes of N-terminated rock-salt TaN(111)", "note": "9:13:9 cells of CoSi2:TaN:CoSi2, with their closest rows of metal or Si atoms 14° apart and strains of up to 0.4%. At the TaN's face with the lower CoSi2, 5 of the outer plane's 13 Ta atoms in a repeat lie 1.6 to 1.9 Å out from their sites, beyond the outer N plane's mean height. So that face is N-terminated only as it was cut. At the TaN's face with the upper CoSi2, 4 of the outer plane's 13 Ta atoms in a repeat lie 1.8 to 1.9 Å out from their sites, beyond the outer N plane's mean height. So that face is N-terminated only as it was cut. In single points by PBEsol, a form with whole crystals is lower. The TaN is partly rebuilt, with its atoms 0.4 Å from its crystal's sites on average, and up to 1.9 Å. In r²SCAN, PBEsol and LAK: under 1% of the channels pass, so this is tunnelling, for which the method gives only trends and orders of magnitude. Other forms, in r²SCAN: 135 (0.02 J/m² higher) and 8.68 (0.46 J/m² higher, the lowest with whole crystals). In r²SCAN a form that is only 0.023 J/m² higher has 0.66 times this resistance, so the value hangs on which of them forms. In r²SCAN its transmission changes by a factor of 2.4 within 0.1 eV of the Fermi level, so its resistance may be sensitive to the smearing and the functional.", "r²SCAN": 205.0, "PBEsol": 141.0, "LAK": 205.0}, {"member": "7 atomic planes of Ta-terminated rock-salt TaN(111)", "note": "9:13:9 cells of CoSi2:TaN:CoSi2, with their closest rows of metal or Si atoms 14° apart and strains of up to 0.4%. These values are for the TaN's ideal Ta face. The lowest form that we found with N moved out from beneath such a face (3 N at the lower face and 3 N at the upper face, where each plane has 13 sites) is 0.27 J/m² lower in r²SCAN (3% of the two interfaces' summed works). Its resistance in fΩ m² is 4.69 in r²SCAN, 4.3 in PBEsol and 5 in LAK.", "r²SCAN": 6.05, "PBEsol": 5.43, "LAK": 6.42}, {"member": "about 10 Å of melt-quenched TaN", "note": "The film is disordered, apart from any layering: in its most ordered slice of 16 heavy atoms, the strongest Bragg peak off the normal has 0.69 of a lattice's amplitude, against 0.70 for random places. Of its 31 N atoms, the lower lead bonds to 5 and the upper to 1. Other samples, in r²SCAN: 6.14 (0.16 J/m² higher) and 7.23 (0.27 J/m² higher).", "r²SCAN": 4.63, "PBEsol": 4.31, "LAK": 5.0}, {"member": "one sheet of graphene", "note": "3:7:3 cells of CoSi2:C:CoSi2, with their closest rows (zigzag in the sheet) 11° apart and strains of up to 0.0%.", "r²SCAN": 27.3, "PBEsol": 22.9, "LAK": 30.8}, {"member": "one sheet of h-BN", "note": "4:9:4 cells of CoSi2:BN:CoSi2, with their closest rows (zigzag in the sheet) 0° apart and strains of up to 0.0%.", "r²SCAN": 36.8, "PBEsol": 28.8, "LAK": 38.9}], "agreement": {"margin": 0.02, "all methods": {"on_each_member's_sign": {"agree": 10, "disagree": 0}, "on_each_pair's_order": {"agree": 44, "disagree": 1}}, "PBEsol against r²SCAN": {"on_each_member's_sign": {"agree": 10, "disagree": 0}, "on_each_pair's_order": {"agree": 44, "disagree": 1}, "mean_difference": -7.89, "mean_absolute_difference_as_percent_of_the_mean_size": 26.7, "mean_absolute_difference_in_changes_between_members_as_percent_of_their_mean_size": 29.9}, "LAK against r²SCAN": {"on_each_member's_sign": {"agree": 9, "disagree": 0}, "on_each_pair's_order": {"agree": 36, "disagree": 0}, "mean_difference": 0.742, "mean_absolute_difference_as_percent_of_the_mean_size": 2.3, "mean_absolute_difference_in_changes_between_members_as_percent_of_their_mean_size": 2.2}}}, {"quantity": "the work of adhesion (the least, where several interfaces were parted), in J/m²", "methods_and_checks": ["Plane-wave DFT, at 0 K, with the other methods as single points. Works of adhesion missed our lab check, on 12 similar pairs, nearly all with Cu. Clean cells at 0 K differed from the measurements, most of which were made hot, by 99% of their size on average (10 too high)."], "members": [{"member": "4 atomic planes of Mo(110)", "note": "8:15:8 cells of CoSi2:Mo:CoSi2, with their closest rows 5° apart and strains of up to 3.0%.", "r²SCAN": 3.64, "PBEsol": 3.85, "RPBE": 3.06}, {"member": "4 atomic planes of Ru(0001)", "note": "7:13:7 cells of CoSi2:Ru:CoSi2, with their closest rows 5° apart and strains of up to 1.3%.", "r²SCAN": 3.89, "PBEsol": 4.13, "RPBE": 3.23}, {"member": "4 atomic planes of Ta(110)", "note": "5:8:5 cells of CoSi2:Ta:CoSi2, with their closest rows 25° apart and strains of up to 1.0%.", "r²SCAN": 3.84, "PBEsol": 3.91, "RPBE": 3.22}, {"member": "4 atomic planes of Ti(0001)", "note": "7:12:7 cells of CoSi2:Ti:CoSi2, with their closest rows 11° apart and strains of up to 1.5%. The Ti is partly rebuilt, with its atoms 0.5 Å from its crystal's sites on average, and up to 1.2 Å.", "r²SCAN": 3.95, "PBEsol": 4.13, "RPBE": 3.35}, {"member": "4 atomic planes of W(110)", "note": "8:15:8 cells of CoSi2:W:CoSi2, with their closest rows 5° apart and strains of up to 3.4%.", "r²SCAN": 3.66, "PBEsol": 3.88, "RPBE": 3.09}, {"member": "7 atomic planes of N-terminated rock-salt TaN(111)", "note": "9:13:9 cells of CoSi2:TaN:CoSi2, with their closest rows of metal or Si atoms 14° apart and strains of up to 0.4%. At the TaN's face with the lower CoSi2, 5 of the outer plane's 13 Ta atoms in a repeat lie 1.6 to 1.9 Å out from their sites, beyond the outer N plane's mean height. So that face is N-terminated only as it was cut. At the TaN's face with the upper CoSi2, 4 of the outer plane's 13 Ta atoms in a repeat lie 1.8 to 1.9 Å out from their sites, beyond the outer N plane's mean height. So that face is N-terminated only as it was cut. In single points by PBEsol, a form with whole crystals is lower. The TaN is partly rebuilt, with its atoms 0.4 Å from its crystal's sites on average, and up to 1.9 Å. Its work is counted to the lower of two forms of the bare TaN, rebuilt or as cut, and so needn't be that of a quick cleavage. No cut within the TaN was tried, and one may be weaker.", "r²SCAN": 0.92, "PBEsol": 0.74, "RPBE": 0.54}, {"member": "7 atomic planes of Ta-terminated rock-salt TaN(111)", "note": "9:13:9 cells of CoSi2:TaN:CoSi2, with their closest rows of metal or Si atoms 14° apart and strains of up to 0.4%. These values are for the TaN's ideal Ta face. The lowest form that we found with N moved out from beneath such a face (3 N at the lower face and 3 N at the upper face, where each plane has 13 sites) is 0.27 J/m² lower in r²SCAN (3% of the two interfaces' summed works). Parting that form where it has such N takes 2.98 and 2.99 J/m² in r²SCAN, counted to bare TaN that keeps the moved N, and not to the ideal bare face, which mostly lies higher.", "r²SCAN": 4.13, "PBEsol": 4.12, "RPBE": 3.5}, {"member": "one sheet of graphene", "note": "3:7:3 cells of CoSi2:C:CoSi2, with their closest rows (zigzag in the sheet) 11° apart and strains of up to 0.0%.", "r²SCAN+rVV10": 0.4, "rev-vdW-DF2": 0.35, "vdW-DF-cx": 0.39}, {"member": "one sheet of h-BN", "note": "4:9:4 cells of CoSi2:BN:CoSi2, with their closest rows (zigzag in the sheet) 0° apart and strains of up to 0.0%.", "r²SCAN+rVV10": 0.38, "rev-vdW-DF2": 0.34, "vdW-DF-cx": 0.38}], "agreement": {"margin": 0.05, "all methods": {"on_each_member's_sign": {"agree": 9, "disagree": 0}, "on_each_pair's_order": {"agree": 15, "disagree": 0, "too_close_to_tell": 7}}, "PBEsol against r²SCAN": {"on_each_member's_sign": {"agree": 7, "disagree": 0}, "on_each_pair's_order": {"agree": 15, "disagree": 0, "too_close_to_tell": 6}, "mean_difference": 0.104, "mean_absolute_difference_as_percent_of_the_mean_size": 4.6, "mean_absolute_difference_in_changes_between_members_as_percent_of_their_mean_size": 17.7}, "RPBE against r²SCAN": {"on_each_member's_sign": {"agree": 7, "disagree": 0}, "on_each_pair's_order": {"agree": 19, "disagree": 0, "too_close_to_tell": 2}, "mean_difference": -0.577, "mean_absolute_difference_as_percent_of_the_mean_size": 16.8, "mean_absolute_difference_in_changes_between_members_as_percent_of_their_mean_size": 9.5}}}]}